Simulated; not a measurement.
{"formula": "CeNF", "space_group": "P4/nmm", "property": "orbital make-up of the electronic states", "method": {"name": "r²SCAN, with Löwdin's projections of the states", "program": "our DFT code", "known_error": "In our tests on 61 crystals, our DFT code and VASP agreed within 0.05 eV on a centre and 1 point on a share nine times in ten, but another choice of orbitals often changes a share by 10 to 60% of itself, and typically moves a centre by 0.1 eV, or by 0.3 for an early metal's d and 0.7 for a metal's p."}, "notes": ["Our DFT code projects the states on free atoms' orbitals, made orthogonal by Löwdin's method, and our own script averages over energy, so counts and shares are approximate.", "A shell's centre is the mean energy of the middle 80% of its filled states, over all its element's atoms, and its marks are the means around their 10% and 90% points. Its count includes its share of the bonds, so a formally empty shell has one too.", "What a shell has below the lowest energy that is counted, as in the 2s bands of N, O and F, is left out, so its count can be short.", "Energies are from the valence-band top, and states are counted down to −12 eV. A shell may have gaps between its marks, so its centre is a mean and needn't be a level. Weight in a distant band can pull a mark far out, and the centre too.", "The shares of the highest filled and the lowest empty state are means over any states that are degenerate with them. Those within 0.3 eV can differ, since a flatter band nearby can outweigh that state.", "The rest of the states lies in shells that aren't named, such as most elements' outer s, or in no orbital, as between the atoms. Most metals' empty p shells aren't projected on, so their neighbours' counts and shares take in part of that weight.", "The d shell of Ce is wide enough to take in part of the neighbours' states, so its weight in the filled states can be too high.", "These states are calculated without spin–orbit coupling, which would split Ce 4f.", "The remaining notes are on the crystal's structure and ground state.", "The gap in r²SCAN is typically 20 to 30% too narrow, by our tests."], "structure": {"origin_choice": 2, "cell": {"a": 3.922, "c": 5.708}, "sites": [["Ce", "2c", 0.25, 0.25, 0.206], ["N", "2a", 0.75, 0.25, 0], ["F", "2b", 0.75, 0.25, 0.5]], "relaxed_in": "r²SCAN", "starting_structure": "a calculated one, made by putting other elements into a structure from the Materials Project or the Crystallography Open Database and relaxing it with the learned potential PET-OMat"}, "values": {"filled_shells": {"Ce 5d": {"electrons_per_atom": 1.6, "centre_eV": -3.34, "lower_mark_eV": -9.7, "upper_mark_eV": -1.2}, "Ce 4f": {"electrons_per_atom": 0.9, "centre_eV": -1.11, "lower_mark_eV": -3.2, "upper_mark_eV": -0.2}, "N 2p": {"electrons_per_atom": 3.7, "centre_eV": -1.52, "lower_mark_eV": -2.3, "upper_mark_eV": -0.4}, "F 2p": {"electrons_per_atom": 5.5, "centre_eV": -5.07, "lower_mark_eV": -5.7, "upper_mark_eV": -4.1}}, "shares_within_0.3_eV_of_the_valence_band_top_percent": {"N 2p": 59, "Ce 4f": 31, "Ce 5d": 5, "F 2p": 1, "the rest": 3}, "shares_within_0.3_eV_of_the_conduction_band_bottom_percent": {"Ce 4f": 98, "Ce 5d": 1}, "shares_of_the_highest_filled_state_percent": {"N 2p": 58, "Ce 4f": 32, "Ce 5d": 5, "F 2p": 2, "the rest": 3}, "shares_of_the_lowest_empty_state_percent": {"Ce 4f": 98, "the rest": 1}}, "ground_state": {"method": "r²SCAN", "program": "our DFT code", "energy_above_hull_meV_per_atom": 0, "magnetic_order": "none"}, "run_times": {"this_property": ["Our DFT code, r²SCAN single point with density of states (6 atoms, 245 k-points, 1,960-point k-mesh for the density of states): 22 s on 4 vCPUs (Intel Xeon)."]}}